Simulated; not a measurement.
{"formula": "C18H14Cl2CoN4", "space_group": "Pc", "property": "orbital make-up of the electronic states", "method": {"name": "r²SCAN+rVV10, with Löwdin's projections of the states", "program": "our DFT code", "known_error": "In our tests on 61 crystals, our DFT code and VASP agreed within 0.05 eV on a centre and 1 point on a share nine times in ten, but another choice of orbitals often changes a share by 10 to 60% of itself, and typically moves a centre by 0.1 eV, or by 0.3 for an early metal's d and 0.7 for a metal's p."}, "notes": ["Our DFT code projects the states on free atoms' orbitals, made orthogonal by Löwdin's method, and our own script averages over energy, so counts and shares are approximate.", "A shell's centre is the mean energy of the middle 80% of its filled states, over all its element's atoms, and its marks are the means around their 10% and 90% points. Its count includes its share of the bonds, so a formally empty shell has one too.", "Energies are from the valence-band top, and states are counted down to −12 eV. A shell may have gaps between its marks, so its centre is a mean and needn't be a level. Weight in a distant band can pull a mark far out, and the centre too.", "The shares of the highest filled and the lowest empty state are means over any states that are degenerate with them. Those within 0.3 eV can differ, since a flatter band nearby can outweigh that state.", "The rest of the states lies in shells that aren't named, such as most elements' outer s, or in no orbital, as between the atoms. Most metals' empty p shells aren't projected on, so their neighbours' counts and shares take in part of that weight.", "The remaining notes are on the crystal's structure and ground state.", "Without a U, the gap in r²SCAN+rVV10 of a compound with moments on an open d shell can be several times too narrow.", "r²SCAN+rVV10 can choose the wrong magnetic order, or give one to a crystal that really has none."], "caution": "Some of these results are doubtful; see the notes after them.", "structure": {"cell": {"a": 7.605, "b": 8.85, "c": 14.637, "beta": 116.98}, "sites": [["Co", "2a", 0.0018, 0.2084, -0.0025], ["C", "2a", -0.006, 0.3367, 0.1829], ["C", "2a", 0.0249, 0.4728, 0.2363], ["C", "2a", 0.1233, 0.1281, 0.8354], ["C", "2a", 0.1335, 0.4397, 0.7022], ["C", "2a", 0.1989, 0.3377, 0.5212], ["C", "2a", 0.2567, 0.4746, 0.5728], ["C", "2a", 0.2823, 0.068, 0.8243], ["C", "2a", 0.2857, 0.289, 0.4612], ["C", "2a", 0.4018, 0.435, 0.0665], ["C", "2a", 0.4264, 0.3788, 0.4515], ["C", "2a", 0.439, 0.0708, 0.9216], ["C", "2a", 0.4766, 0.1545, 0.0925], ["C", "2a", 0.4825, 0.2996, 0.1318], ["C", "2a", 0.4833, 0.4845, 0.0033], ["C", "2a", 0.5657, 0.0319, 0.1563], ["C", "2a", 0.5804, 0.318, 0.2381], ["C", "2a", 0.6635, 0.0536, 0.2616], ["C", "2a", 0.671, 0.1967, 0.3024], ["N", "2a", 0.0768, 0.3406, 0.1193], ["N", "2a", 0.1624, 0.4785, 0.1323], ["N", "2a", 0.1777, 0.1654, 0.9332], ["N", "2a", 0.372, 0.1293, 0.985], ["H", "2a", -0.0224, 0.4969, 0.793], ["H", "2a", -0.0267, 0.1472, 0.7782], ["H", "2a", 0.086, 0.2707, 0.5278], ["H", "2a", 0.1974, 0.3287, 0.7237], ["H", "2a", 0.239, 0.1833, 0.4198], ["H", "2a", 0.2823, 0.0289, 0.7546], ["H", "2a", 0.4912, 0.3429, 0.4028], ["H", "2a", 0.5543, 0.0794, 0.6231], ["H", "2a", 0.592, 0.0384, 0.951], ["H", "2a", 0.5951, 0.4165, -0.0037], ["H", "2a", 0.59, 0.4303, 0.2698], ["H", "2a", 0.7284, 0.0423, 0.8116], ["H", "2a", 0.7485, 0.2126, 0.3847], ["H", "2a", 0.9168, 0.2359, 0.1861], ["Cl", "2a", 0.7492, 0.3242, 0.8699], ["Cl", "2a", 0.9484, 0.0118, 0.5561]], "relaxed_in": "r²SCAN+rVV10", "starting_structure": "a measured one from the Crystallography Open Database"}, "values": {"filled_shells": {"Co 3d": {"electrons_per_atom": 7.3, "centre_eV": -2.1, "lower_mark_eV": -4.6, "upper_mark_eV": -0.1}, "C 2p": {"electrons_per_atom": 2.8, "centre_eV": -5.33, "lower_mark_eV": -10.3, "upper_mark_eV": -1.5}, "N 2p": {"electrons_per_atom": 3.2, "centre_eV": -6.13, "lower_mark_eV": -11.1, "upper_mark_eV": -1.7}, "H 1s": {"electrons_per_atom": 0.7, "centre_eV": -6.65, "lower_mark_eV": -10.6, "upper_mark_eV": -4.0}, "Cl 3p": {"electrons_per_atom": 5.6, "centre_eV": -2.25, "lower_mark_eV": -3.8, "upper_mark_eV": -1.0}}, "shares_within_0.3_eV_of_the_valence_band_top_percent": {"Co 3d": 75, "Cl 3p": 16, "C 2p": 5, "N 2p": 2, "the rest": 1}, "shares_within_0.3_eV_of_the_conduction_band_bottom_percent": {"Co 3d": 78, "Cl 3p": 10, "C 2p": 5, "N 2p": 2, "the rest": 4}, "shares_of_the_highest_filled_state_percent": {"Co 3d": 73, "Cl 3p": 16, "C 2p": 8, "N 2p": 3, "the rest": 1}, "shares_of_the_lowest_empty_state_percent": {"Co 3d": 78, "Cl 3p": 10, "C 2p": 6, "N 2p": 2, "the rest": 5}, "other_spins_edge_below_the_valence_band_top_eV": 0.76, "other_spins_edge_above_the_conduction_band_bottom_eV": 1.01, "top_and_bottom_have_opposite_spins": false}, "ground_state": {"method": "r²SCAN+rVV10", "program": "our DFT code", "energy_above_hull_meV_per_atom": 254, "magnetic_order": "ferromagnetic", "kind_of_order_is_decided_in_this_method": false}, "notes_on_the_results": {"notes": ["What a shell has below the lowest energy that is counted, as in the 2s bands of N, O and F, is left out, so its count can be short. That limit may run through a band here, so the marks and centres of C 2p, N 2p and H 1s may depend on it.", "The remaining notes are on the crystal's structure and ground state.", "Its volume ends 7% smaller than in the measured structure from which it began. The calculation leaves out thermal and zero-point expansion.", "The magnetic order is undecided, since the lowest states are too close to rank with confidence. The spins lie 7.6 Å or more apart and hardly couple, so they would be paramagnetic at all but the lowest temperatures."]}, "run_times": {"this_property": ["Our DFT code, r²SCAN+rVV10 single point with density of states (78 atoms, 36 k-points, 280-point k-mesh for the density of states, spin-polarised): 33 min on 16 vCPUs (Intel Xeon)."]}}